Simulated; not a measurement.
{"formula": "LaO(NO3)", "space_group": "Pcca", "property": "one free layer's structure and bands, and the energy to peel it off the crystal", "method": {"name": "r²SCAN+rVV10, with HSE06 for the gap that is marked so", "program": "our DFT code", "known_error": "In our tests its exfoliation energies lay within the wide scatter of measurements for three crystals and 35% under the one measurement for a fourth, the gaps of 11 monolayers were on average a fifth narrower than tunnelling spectra give on a substrate (which itself narrows them), and the ionisation energies of three dichalcogenides were within 0.15 eV of the usual values on a substrate, so that with the narrow gaps their affinities came out 0.4 to 0.6 eV too large, while wide-gap BN's ionisation energy was 1.5 eV too small. Those tests were all without HSE06."}, "notes": ["Energies are for each Å² that the layer has in the crystal.", "X lies along the layer's a, and Y along its b.", "Here k is in the reciprocal vectors of the layer's cell.", "The layer's values leave out spin–orbit coupling.", "The shortest contact between the crystal's layers is O–O.", "The layer was relaxed with about 14 Å of vacuum between its images, keeping its symmetry, and wasn't tested for distortions or unstable vibrations. Its cell is converged to about 0.3% by its stress, with any steps made between relaxations in fixed cells.", "The space group and the ground state are the bulk crystal's, as are the sizes of the errors in the later notes, though their warnings about the method hold for the layer too.", "The remaining notes are on the crystal's structure and ground state.", "Only estimates put some other structures of this formula higher, so one may still be lower. They rest partly on a stored DFT result in VASP's r²SCAN+rVV10, shifted by a fit to the scale of our DFT code's r²SCAN+rVV10, and partly on a structure that a learned potential relaxed, and DFT didn't.", "The gap in r²SCAN+rVV10 is typically 20 to 30% too narrow, by our tests."], "caution": "Some of these results are doubtful; see the notes after them.", "values": {"exfoliation_energy_meV_per_Å2": 29.7, "exfoliation_energy_meV_per_atom": 42, "layer_band_gap_eV": 3.79, "layer_gap_is_direct": null, "layer_least_direct_gap_eV": 3.81, "layer_least_direct_gap_at": "a point 0.7 of the way from Γ to X", "layer_band_gap_hse06_eV": 5.03, "layer_ionisation_energy_eV": 8.41, "layer_electron_affinity_eV": 4.61, "layer_magnetic_order": "none", "layer_thickness_between_outermost_nuclei_Å": 9.3, "layer_strain_when_freed_percent": {"least": -1.6, "greatest": -1.5}, "layer_spacing_in_the_crystal_Å": 9.02, "shortest_contact_between_layers_Å": 2.89}, "structure": {"free_layer": {"layer_group_in_its_standard_setting": "pbaa", "cell": {"a": 5.731, "b": 5.722, "gamma": 90.0}, "columns": ["element", "x", "y", "height_Å"], "atoms": [["La", 0.25, 0.0, -1.244], ["La", 0.75, 0.5, -1.244], ["La", 0.25, 0.5, 1.244], ["La", 0.75, 0.0, 1.244], ["N", 0.25, 0.5, -3.456], ["N", 0.75, 0.0, -3.456], ["N", 0.25, 0.0, 3.456], ["N", 0.75, 0.5, 3.456], ["O", 0.25, 0.5, -4.648], ["O", 0.75, 0.0, -4.648], ["O", 0.1155, 0.6351, -2.768], ["O", 0.3845, 0.3649, -2.768], ["O", 0.6155, 0.8649, -2.768], ["O", 0.8845, 0.1351, -2.768], ["O", 0.0082, 0.25, 0.0], ["O", 0.4918, 0.75, 0.0], ["O", 0.5082, 0.25, 0.0], ["O", 0.9918, 0.75, 0.0], ["O", 0.1155, 0.8649, 2.768], ["O", 0.3845, 0.1351, 2.768], ["O", 0.6155, 0.6351, 2.768], ["O", 0.8845, 0.3649, 2.768], ["O", 0.25, 0.0, 4.648], ["O", 0.75, 0.5, 4.648]], "relaxed_in": "r²SCAN+rVV10"}, "bulk_crystal": {"cell": {"a": 5.818, "b": 9.024, "c": 5.817}, "sites": [["La", "4c", 0, 0.1353, 0.25], ["N", "4c", 0, 0.6287, 0.25], ["O", "4c", 0, 0.4954, 0.25], ["O", "4d", 0.25, 0, 0.0107], ["O", "8f", 0.1303, 0.2965, 0.8835]], "relaxed_in": "r²SCAN+rVV10", "starting_structure": "a guess, made by putting other elements into another crystal's structure, and relaxing or resizing it with learned potentials"}}, "ground_state": {"method": "r²SCAN+rVV10", "program": "our DFT code", "energy_above_hull_meV_per_atom": 0, "magnetic_order": "none"}, "notes_on_the_results": {"notes": ["The layer's gap comes out indirect, with its valence top at a point 0.7 of the way from Γ to X and its conduction bottom at a point near k = (0.31, 0.25), but by under 0.1 eV, too little for the method to settle.", "In HSE06, by our DFT code, at the same positions and without spin–orbit coupling, the layer's gap is 5.03 eV, direct or nearly so. The nitrate ion also absorbs light near 4.1 eV, by an excitation within the ion, which a band gap leaves out (in water at 303 nm: Holliman et al., 2017, Sci. Rep. 7, 11105). The crystal's gap in HSE06 is 4.62 eV."]}, "run_times": {"this_property": ["Our DFT code, r²SCAN+rVV10 single point, 7 runs (24 atoms): from 16 s to 23 s (both of those: 48 k-points) on 4 vCPUs (AMD EPYC), summing to 2.4 min.", "Our DFT code, r²SCAN+rVV10 relaxation in a fixed cell, 4 runs (24 atoms, 16 k-points, cell with vacuum): from 12 s to 16 s (both of those: 5 steps) on 16 vCPUs (AMD EPYC), summing to 54 s.", "Our DFT code, r²SCAN+rVV10 single point with band energies, 2 runs (24 atoms, 16 k-points, cell with vacuum): 16 s (bands at 32 k-points) and 20 s (bands at 47 k-points) on 16 vCPUs (AMD EPYC).", "Our DFT code, HSE06 single point with band energies (24 atoms, 12 k-points, bands at 2 k-points, cell with vacuum): 22 s on 32 vCPUs (AMD EPYC).", "Our DFT code, HSE06 single point with band energies (24 atoms, 18 k-points, bands at 6 k-points): 21 s on 16 vCPUs (AMD EPYC).", "Together these used 51 vCPU-minutes."]}}